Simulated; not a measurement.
{"formula": "MnHf4S8", "space_group": "R-3m", "property": "Bader charges", "method": {"name": "r²SCAN, with Bader's analysis of the density", "program": "our DFT code", "known_error": "In our tests on over 100 crystals, our DFT code's and VASP's mean charges of an element differed by 0.01 e in the median, and by about 0.3 e at most, in perchlorates, where our DFT code's match a calculation with all the electrons."}, "notes": ["Sites are numbered by element in the order of the structure's list, and are given only where an element's atoms differ by 0.05 e or more.", "A Bader charge is not an oxidation state: in a salt it's usually smaller, and in an alloy it also counts how the atoms share the space.", "Our own script averages the atoms' charges, and gives any maximum of the density on a bond between two like atoms of a non-metal or metalloid to those atoms.", "Electrons between the atoms, as in an electride, count as an atom's unless the density has a maximum there.", "The values leave out spin–orbit coupling.", "The remaining notes are on the crystal's structure and ground state.", "Without a U, r²SCAN can turn an insulating sulfide or selenide with moments into a metal, as r²SCAN did GaV₄S₈ in our tests, though most such metals had no gap in HSE06 either.", "r²SCAN can give a metal moments that are too large, or that the real one lacks, and can choose the wrong order."], "values": {"mean_charges_e": {"Mn": 1.27, "Hf": 2.12, "S": -1.22}, "charges_of_unlike_sites_e": {"Hf1": 2.08, "Hf2": 2.14, "S1": -1.16, "S2": -1.24}, "mean_basin_volumes_Å3": {"Mn": 11.5, "Hf": 12.4, "S": 26.4}}, "structure": {"cell": {"a": 7.198, "c": 18.227}, "sites": [["Mn", "3a", 0, 0, 0], ["Hf", "3b", 0, 0, 0.5], ["Hf", "9d", 0.5, 0, 0.5], ["S", "6c", 0, 0, 0.2462], ["S", "18h", 0.1667, 0.8333, 0.5825]], "relaxed_in": "r²SCAN", "starting_structure": "a calculated one from the Alexandria database"}, "ground_state": {"method": "r²SCAN", "program": "our DFT code", "energy_above_hull_meV_per_atom": 18, "magnetic_order": "antiferromagnetic"}, "run_times": {"this_property": ["Our DFT code, r²SCAN single point with Bader charges (26 atoms, 192 k-points, spin-polarised): 58 s on 16 vCPUs (AMD EPYC)."]}}